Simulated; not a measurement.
{"formula": "Cr2CoIr8", "space_group": "C2/m", "property": "electric field gradients and quadrupole couplings", "method": {"name": "r²SCAN", "program": "dft", "known_error": "These runs use the DFT code's usual PAW data, as the ground state did."}, "notes": ["The gradients are for atoms at rest. Vzz is the tensor's principal value of largest size. A coupling is the size of eQVzz/h, for the isotope's tabulated quadrupole moment Q (Stone, IAEA, INDC(NDS)-0833, 2021). A site's number counts its element's sites in the structure's order.", "Spin–orbit coupling is left out, which can move the gradients at and beside Ir. In our tests it moved some heavy elements' by next to nothing, and Bi's in Bi₂Se₃ by over half.", "The gradients are those of the magnetic state, whose order, uneven filling of the orbitals or slight distortion can give a site a gradient or an asymmetry that the structure's symmetry forbids. Where it makes a site's atoms differ, the largest is given. An NQR line leaves out the hyperfine field of that order, which would split it.", "The remaining notes are on the crystal's structure and ground state.", "r²SCAN puts the magnetic metals Cr, Fe and Co too low in energy beside many of their compounds, so one that has been made can seem unstable, most of all where that element is among its competing phases.", "r²SCAN can give a metal moments that are too large, or that the real one lacks, and can choose the wrong order."], "caution": "Some of these results are doubtful; see the notes after them.", "structure": {"cell": {"a": 13.678, "b": 3.806, "c": 6.002, "beta": 105.19}, "sites": [["Cr", "4i", 0.2704, 0, 0.3595], ["Co", "2a", 0, 0, 0], ["Ir", "4i", 0.0938, 0, 0.4555], ["Ir", "4i", 0.1816, 0, 0.9068], ["Ir", "4i", 0.3613, 0, 0.8136], ["Ir", "4i", 0.4545, 0, 0.2706]], "relaxed_in": "r²SCAN", "starting_structure": "a calculated one from the Alexandria database"}, "values": {"sites": {"Cr": {"Vzz_1e21_V_per_m2": -0.86, "asymmetry": 0.48, "isotope": "53Cr", "quadrupole_coupling_size_MHz": 3.12, "highest_NQR_line_MHz": 1.62}, "Co": {"Vzz_1e21_V_per_m2": 4.26, "asymmetry": 0.37, "isotope": "59Co", "quadrupole_coupling_size_MHz": 43.2, "highest_NQR_line_MHz": 9.13}, "Ir1": {"Vzz_1e21_V_per_m2": 5.52, "asymmetry": 0.26, "Vzz_axis": "at 59° to its shortest bond (to Cr)", "isotope": "191Ir", "quadrupole_coupling_size_MHz": 109, "highest_NQR_line_MHz": 55.1}, "Ir2": {"Vzz_1e21_V_per_m2": 4.91, "asymmetry": 0.22, "Vzz_axis": "at 33° to its shortest bond (to Ir)", "isotope": "191Ir", "quadrupole_coupling_size_MHz": 96.9, "highest_NQR_line_MHz": 48.8}, "Ir3": {"Vzz_1e21_V_per_m2": -5.65, "asymmetry": 0.82, "Vzz_axis": "at 86° to its shortest bond (to Cr)", "isotope": "191Ir", "quadrupole_coupling_size_MHz": 111, "highest_NQR_line_MHz": 61.7}, "Ir4": {"Vzz_1e21_V_per_m2": -3.64, "asymmetry": 0.44, "Vzz_axis": "at 45° to its shortest bond (to Ir)", "isotope": "191Ir", "quadrupole_coupling_size_MHz": 71.8, "highest_NQR_line_MHz": 37.0}}}, "ground_state": {"method": "r²SCAN", "program": "dft", "energy_above_hull_meV_per_atom": 75, "magnetic_order": "antiferromagnetic"}, "notes_on_the_results": {"notes": ["By Löwdin's projections in the DFT code, Ir1's d orbitals hold 7.90 electrons, and dxy + dx²−y² − (dxz + dyz)/2 − dz² is −0.02, with z along the axis of Vzz; Ir2's d orbitals hold 7.89 electrons, and dxy + dx²−y² − (dxz + dyz)/2 − dz² is −0.02, with z along the axis of Vzz; Ir3's d orbitals hold 7.90 electrons, and dxy + dx²−y² − (dxz + dyz)/2 − dz² is +0.04, with z along the axis of Vzz. These counts move charge from anions to cations, so they compare only between sites with like neighbours, and to about 0.03 electron. A positive imbalance makes Vzz more positive, but uneven p orbitals, which aren't counted, often outweigh it.", "The gradient at Ir1, Ir2, Ir3 and Ir4 is less sure than the known error says.", "At Cr and Co, a coarser mesh of k-points may change the gradient by up to a quarter, or by 0.04 × 10²¹ V/m² where it is small.", "Where the asymmetry is near 1, Vzz's sign and axis say little."]}, "run_times": {"this_property": ["r²SCAN single point with electric field gradients (22 atoms, 648 k-points, spin-polarised): 4.2 min on 16 vCPUs (Intel Xeon).", "r²SCAN single point with electric field gradients on a coarser k-mesh as a check (22 atoms, 294 k-points, spin-polarised): 2.8 min on 16 vCPUs (Intel Xeon).", "r²SCAN single point (22 atoms, 294 k-points, spin-polarised): 6.3 min on 16 vCPUs (Intel Xeon).", "Together these used 3.5 vCPU-hours."]}}